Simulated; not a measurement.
{"material": "amorphous SiO₂/largely crystalline HfO₂ with an oxide layer of 75% Lu and 25% Al", "family": "dipole layers between amorphous silica and largely crystalline hafnia", "design": {"dopant": "Al", "codopant": "Lu", "share": 75}, "added_cations_1e14_per_cm2": {"Al": 1.81, "Lu": 5.44}, "method": "Learned potentials made this structure. NEP89 quenched the two films, and PET-MAD relaxed them, and then, with every mass set to 25 u, melted the middle of the stack at 5000 K, held it at 3200 K for 4.5 ps, cooled it to 1400 K in 9 ps and then to 100 K, and relaxed it. r²SCAN at 500 eV (PAW, Γ point, dipole correction) then relaxed it for up to 12 steps, towards 0.12 eV/Å. Atoms tagged 0 stayed where the potentials put them, and those tagged 2 moved as one body. The undoped stacks' and crystalline oxides' values were calculated beforehand in the DFT code, with the same PAW files. A threshold shift is the vacuum step of a blank, which is the same stack with a layer of HfO₂, less this stack's.", "check_against_measurements": "This method missed its check: for six elements, differences between mean shifts were 0.32 V off, where 0.25 was allowed and predicting no change gives 0.44. That supports a large change's direction, and not its size. The other quantities are unchecked. Measured with Al alone, in other stacks: +40 mV for each 10¹⁴/cm² (Suarez-Segovia et al., IEEE Electron Device Letters), and +0.12 V for 0.56 nm of its oxide (Zheng et al., IEEE Transactions on Electron Devices, 2022). No measured shift was compared for Lu.", "limits": "There is no silicon channel, gate metal or fixed charge, and the layer was put at the interface by hand. The potentials have no explicit long-range electrostatics. PET-MAD's energies favour large dipoles more than r²SCAN's do, so it probably exaggerates differences between layers. The slab's free faces can set its gap. The melt's height is fixed by an assumed volume for each oxide, which the added thickness mostly repeats.", "note": "This is one small glass. Its step scatters from glass to glass by 0.6 to 1.2 V, depending on the layer, so only the mean of many is a prediction. A state's shares are as the DFT code divides it among the atoms, and another division would give other shares.", "zero_of_the_shifts": "The blank only adds HfO₂ to HfO₂, which should shift nothing, yet its vacuum step lies 0.26 ± 0.05 V from that of the stack with no layer, for an unknown cause. So the zero of these shifts is unsure by about that much, and those from the blank were mostly more negative than the measured ones. This layer's mean shift is negative from the blank and positive from the stack with no layer, so the calculation doesn't show which way it moves a threshold.", "threshold_shift_of_all_cells_V": {"mean": -0.116, "standard_error": 0.075, "cells": 128, "mean_from_the_stack_with_no_layer": 0.149}, "r2SCAN": {"vacuum_step_hafnia_less_silica_eV": -1.776, "slab_gap_eV": 4.397, "highest_filled_state_shares": {"O": 0.92, "Si": 0.02, "Hf": 0.02, "Lu": 0.04, "Al": 0.0}, "lowest_empty_state_shares": {"O": 0.46, "Si": 0.01, "Hf": 0.48, "Lu": 0.05, "Al": 0.0}, "threshold_shift_V": 0.183, "largest_force_left_eV_per_angstrom": 0.114, "dopants": {"Al": {"effective_coordination_number": 3.96, "oxygen_bond_angstrom": 1.765, "share_of_its_oxygens_on_Si": 0.5, "share_of_its_oxygens_on_Hf": 0.25}, "Lu": {"effective_coordination_number": 4.81, "oxygen_bond_angstrom": 2.194, "share_of_its_oxygens_on_Si": 0.39, "share_of_its_oxygens_on_Hf": 0.7}}, "Si_O_Si_bridges": 39, "oxygens_on_one_Si": 18, "O_O_bonds": 0}, "structure_from_the_learned_potentials": {"cell_angstrom": [10.5, 10.5, 29.0], "elements": "O O O Si O Si O Si O O O Si Si O Si O Si O O Si O O O Si Si O O O Si Si O Si O Si O Si O Si O Si O O Si O Si O O O O Si O O O O O O O O O O Si O Si O Si O O O O O Si O O O O O Hf O Hf Hf Hf Hf O O O O Hf O O Hf O O Hf O O Hf O O Hf O O O Hf O O O O Hf O Hf Hf O O O Hf O Hf O Hf O Hf O O Hf O O O O O O O O O O Hf Hf O Hf O Hf O O Hf O Lu O O Lu O O Al O O O O Lu O O Lu O Lu Al Lu O", "tags": "00010110010111000001011011011100011010101001101101001010110000110101000111112111221121212222221222112111212122122211121211122221211211212212211211111111111111111111", "positions_angstrom": [[5.747, 2.725, 7.795], [1.735, 3.892, 5.826], [0.318, 4.396, 7.973], [6.528, 2.81, 9.21], [6.294, 5.914, 7.655], [5.083, 3.667, 11.866], [1.716, 4.022, 10.158], [0.259, 4.372, 6.345], [9.318, 0.576, 5.564], [3.556, 6.796, 14.689], [5.131, 6.697, 5.559], [1.295, 9.416, 12.029], [0.606, 5.006, 9.49], [0.089, 9.784, 13.132], [8.843, 1.992, 6.225], [10.344, 5.91, 5.942], [7.461, 5.685, 8.757], [9.013, 8.357, 6.204], [1.593, 8.544, 7.928], [6.635, 6.234, 11.628], [6.5, 4.325, 5.604], [5.624, 9.032, 9.938], [3.51, 3.214, 11.968], [5.953, 2.95, 6.206], [1.591, 8.046, 9.48], [7.67, 7.848, 17.654], [3.918, 0.04, 8.791], [9.936, 5.138, 10.692], [9.54, 5.511, 12.267], [4.274, 8.955, 9.133], [9.634, 3.344, 5.735], [9.035, 6.769, 6.406], [1.346, 0.962, 8.597], [1.956, 3.806, 11.757], [8.417, 2.018, 11.976], [6.416, 5.857, 6.026], [0.696, 8.796, 10.617], [2.049, 9.017, 6.446], [7.245, 1.446, 9.649], [10.226, 0.905, 8.628], [7.006, 6.458, 10.086], [4.352, 7.884, 7.898], [3.193, 3.701, 6.554], [1.185, 6.495, 9.348], [7.49, 6.826, 16.368], [0.735, 9.336, 5.588], [3.094, 8.293, 10.037], [1.011, 2.652, 12.329], [9.304, 1.963, 7.794], [8.261, 0.912, 10.825], [8.743, 6.346, 7.979], [9.842, 10.011, 7.901], [7.924, 5.654, 12.348], [4.4, 3.028, 5.641], [9.007, 6.435, 15.868], [3.531, 5.275, 7.035], [5.492, 3.127, 10.418], [9.773, 4.373, 13.385], [7.236, 1.981, 5.89], [2.794, 10.474, 6.553], [9.833, 9.723, 6.301], [7.792, 6.409, 5.451], [6.225, 2.53, 14.691], [2.253, 8.328, 12.818], [3.943, 6.858, 6.661], [9.74, 0.84, 10.15], [7.516, 4.09, 9.074], [10.166, 6.872, 12.922], [2.828, 7.73, 5.848], [3.059, 2.506, 7.676], [2.815, 0.906, 7.906], [7.735, 10.037, 11.461], [6.811, 5.615, 17.19], [10.483, 1.553, 14.958], [5.098, 9.872, 12.799], [7.85, 2.384, 14.693], [0.46, 5.56, 23.119], [5.38, 5.241, 11.955], [5.71, 3.853, 17.721], [9.791, 2.445, 13.298], [2.211, 8.225, 22.014], [7.459, 5.561, 23.119], [5.463, 1.137, 15.102], [7.393, 2.636, 17.658], [7.46, 6.813, 21.535], [2.214, 2.947, 19.908], [9.209, 8.224, 22.017], [1.817, 0.756, 18.671], [7.457, 4.089, 21.731], [5.706, 2.974, 22.021], [0.458, 9.34, 21.731], [9.208, 4.413, 23.546], [7.46, 0.309, 23.125], [7.457, 1.563, 21.543], [5.667, 3.7, 15.663], [0.459, 0.308, 23.125], [5.714, 9.662, 23.546], [2.209, 4.411, 23.548], [8.972, 9.413, 18.112], [0.499, 8.731, 18.209], [7.462, 9.342, 21.728], [9.124, 9.861, 16.113], [7.452, 6.596, 19.348], [6.833, 7.626, 15.128], [5.704, 1.605, 23.497], [0.803, 8.141, 15.145], [2.207, 6.853, 23.486], [0.45, 2.2, 19.158], [5.709, 6.856, 23.488], [3.958, 5.561, 23.117], [3.728, 1.607, 19.346], [3.956, 4.088, 21.728], [9.207, 9.66, 23.549], [9.21, 1.603, 23.497], [2.624, 9.33, 18.285], [9.572, 0.855, 18.403], [0.391, 7.11, 19.412], [2.206, 1.601, 23.499], [1.652, 6.704, 13.837], [5.706, 4.415, 23.543], [10.336, 5.166, 16.924], [4.214, 2.157, 17.437], [3.723, 7.592, 17.786], [2.207, 2.971, 22.024], [0.459, 6.812, 21.533], [3.959, 6.814, 21.533], [2.211, 9.659, 23.544], [5.654, 2.534, 19.7], [9.211, 6.854, 23.491], [9.093, 8.102, 19.887], [3.996, 4.941, 18.066], [0.459, 1.561, 21.542], [9.172, 2.815, 19.976], [7.34, 10.312, 18.841], [9.207, 2.973, 22.022], [4.288, 6.536, 19.443], [3.956, 1.562, 21.541], [5.712, 8.225, 22.014], [2.844, 1.268, 14.626], [3.961, 0.308, 23.124], [3.964, 9.341, 21.73], [1.303, 5.936, 18.04], [7.555, 1.642, 19.401], [0.459, 4.088, 21.731], [3.792, 1.06, 12.815], [10.43, 3.222, 17.422], [4.106, 10.214, 19.189], [9.381, 8.32, 14.427], [5.673, 2.776, 13.099], [1.916, 5.212, 12.518], [3.94, 1.092, 16.022], [2.231, 0.201, 11.852], [6.215, 7.643, 12.293], [2.313, 7.827, 19.907], [5.781, 7.784, 19.849], [2.982, 6.0, 16.596], [5.986, 5.243, 19.518], [9.342, 5.816, 18.72], [8.96, 1.628, 16.4], [1.22, 5.383, 15.487], [5.052, 8.121, 14.062], [6.184, 9.293, 11.519], [1.263, 10.329, 15.005], [3.063, 10.048, 16.431]]}, "structure_after_r2SCAN": {"cell_angstrom": [10.5, 10.5, 29.0], "elements": "O O O Si O Si O Si O O O Si Si O Si O Si O O Si O O O Si Si O O O Si Si O Si O Si O Si O Si O Si O O Si O Si O O O O Si O O O O O O O O O O Si O Si O Si O O O O O Si O O O O O Hf O Hf Hf Hf Hf O O O O Hf O O Hf O O Hf O O Hf O O Hf O O O Hf O O O O Hf O Hf Hf O O O Hf O Hf O Hf O Hf O O Hf O O O O O O O O O O Hf Hf O Hf O Hf O O Hf O Lu O O Lu O O Al O O O O Lu O O Lu O Lu Al Lu O", "tags": "00010110010111000001011011011100011010101001101101001010110000110101000111112111221121212222221222112111212122122211121211122221211211212212211211111111111111111111", "positions_angstrom": [[5.747, 2.725, 7.795], [1.735, 3.892, 5.826], [0.318, 4.396, 7.973], [6.546, 2.805, 9.188], [6.294, 5.914, 7.655], [5.218, 3.685, 11.84], [1.781, 4.008, 10.095], [0.259, 4.372, 6.345], [9.318, 0.576, 5.564], [3.682, 6.888, 14.51], [5.131, 6.697, 5.559], [1.182, 9.502, 11.876], [0.663, 4.998, 9.456], [-0.037, 9.81, 12.95], [8.843, 1.992, 6.225], [10.344, 5.91, 5.942], [7.461, 5.685, 8.757], [9.013, 8.357, 6.204], [1.593, 8.544, 7.928], [6.695, 6.358, 11.663], [6.5, 4.325, 5.604], [5.669, 9.06, 9.889], [3.621, 3.356, 11.962], [5.953, 2.95, 6.206], [1.642, 8.006, 9.449], [7.92, 7.694, 17.43], [3.918, 0.04, 8.791], [9.98, 5.165, 10.626], [9.634, 5.588, 12.191], [4.3, 8.961, 9.119], [9.634, 3.344, 5.735], [9.035, 6.769, 6.406], [1.346, 0.962, 8.597], [2.086, 3.937, 11.69], [8.491, 2.148, 11.823], [6.416, 5.857, 6.026], [0.671, 8.707, 10.545], [2.049, 9.017, 6.446], [7.254, 1.425, 9.592], [10.226, 0.905, 8.628], [7.02, 6.469, 10.088], [4.352, 7.884, 7.898], [3.193, 3.701, 6.554], [1.311, 6.451, 9.294], [7.628, 6.72, 16.132], [0.735, 9.336, 5.588], [3.122, 8.31, 10.044], [1.2, 2.774, 12.331], [9.304, 1.963, 7.794], [8.262, 0.942, 10.792], [8.743, 6.346, 7.979], [9.842, 10.011, 7.901], [8.065, 5.957, 12.372], [4.4, 3.028, 5.641], [9.115, 6.295, 15.577], [3.531, 5.275, 7.035], [5.495, 3.106, 10.377], [9.824, 4.406, 13.266], [7.236, 1.981, 5.89], [2.794, 10.474, 6.553], [9.833, 9.723, 6.301], [7.792, 6.409, 5.451], [6.424, 2.446, 14.516], [2.228, 8.67, 12.883], [3.943, 6.858, 6.661], [9.747, 0.78, 10.145], [7.516, 4.09, 9.074], [10.359, 6.918, 12.78], [2.828, 7.73, 5.848], [3.059, 2.506, 7.676], [2.815, 0.906, 7.906], [7.695, 10.128, 11.51], [6.942, 5.513, 16.953], [10.651, 1.444, 14.691], [5.005, 9.987, 12.66], [8.059, 2.412, 14.498], [0.754, 5.338, 22.813], [5.577, 5.226, 11.998], [5.943, 3.676, 17.53], [9.903, 2.475, 13.136], [2.505, 8.002, 21.708], [7.753, 5.339, 22.813], [5.86, 0.988, 14.993], [7.648, 2.516, 17.405], [7.754, 6.591, 21.229], [2.483, 2.674, 19.601], [9.503, 8.002, 21.711], [2.12, 0.602, 18.085], [7.751, 3.867, 21.425], [6.0, 2.751, 21.715], [0.752, 9.117, 21.425], [9.502, 4.191, 23.24], [7.754, 0.086, 22.819], [7.751, 1.34, 21.237], [5.798, 3.605, 15.463], [0.753, 0.086, 22.819], [6.008, 9.439, 23.24], [2.503, 4.189, 23.242], [9.213, 9.248, 17.871], [0.775, 8.572, 17.934], [7.756, 9.12, 21.422], [9.157, 9.763, 15.899], [7.709, 6.395, 19.072], [6.936, 7.635, 14.994], [5.998, 1.383, 23.191], [0.817, 8.151, 15.024], [2.501, 6.631, 23.18], [0.737, 2.038, 18.732], [6.003, 6.634, 23.183], [4.252, 5.338, 22.811], [3.99, 1.363, 19.043], [4.25, 3.865, 21.423], [9.501, 9.438, 23.243], [9.504, 1.381, 23.191], [2.904, 9.1, 17.858], [9.836, 0.689, 18.109], [0.684, 6.928, 19.094], [2.5, 1.379, 23.194], [1.786, 6.825, 13.707], [6.0, 4.193, 23.237], [10.514, 5.05, 16.595], [4.514, 1.947, 17.184], [3.979, 7.34, 17.43], [2.501, 2.748, 21.718], [0.753, 6.59, 21.228], [4.253, 6.591, 21.228], [2.505, 9.436, 23.238], [5.917, 2.321, 19.426], [9.505, 6.632, 23.185], [9.385, 7.901, 19.601], [4.2, 4.712, 17.883], [0.753, 1.338, 21.236], [9.502, 2.638, 19.665], [7.617, 10.146, 18.649], [9.501, 2.751, 21.717], [4.541, 6.356, 19.142], [4.25, 1.34, 21.236], [6.006, 8.002, 21.709], [3.09, 1.187, 14.451], [4.255, 0.086, 22.818], [4.258, 9.118, 21.424], [1.543, 5.744, 17.704], [7.853, 1.487, 19.128], [0.753, 3.866, 21.426], [3.678, 1.123, 12.478], [10.662, 3.104, 17.075], [4.28, 9.951, 18.901], [9.368, 8.297, 14.234], [5.798, 2.677, 12.974], [2.047, 5.396, 12.321], [4.266, 0.912, 15.748], [2.03, 0.323, 11.594], [6.171, 7.741, 12.303], [2.617, 7.622, 19.568], [6.053, 7.584, 19.54], [3.26, 5.694, 16.279], [6.257, 5.027, 19.275], [9.596, 5.659, 18.386], [9.134, 1.455, 16.126], [1.415, 5.367, 15.179], [5.047, 8.447, 14.246], [6.156, 9.341, 11.495], [1.45, 10.216, 14.642], [3.637, 9.706, 15.969]]}, "run_times": ["melt and quench of 2 cells with the learned potential PET-MAD, 64 runs (164 atoms): 2,341 to 5,345 s each on 4 vCPUs (AMD EPYC, Intel Xeon).", "r²SCAN relaxation, 128 runs (164 atoms): 129 to 1,800 s each on 16 vCPUs (AMD EPYC, Intel Xeon).", "HSE06 single point, 4 runs (164 atoms): 453 to 1,175 s each on 16 vCPUs (AMD EPYC, Intel Xeon)."]}